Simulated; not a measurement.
{"formula": "SrPd6Bi4", "space_group": "P-6m2", "property": "electric field gradients and quadrupole couplings", "method": {"name": "r²SCAN", "program": "our DFT code", "known_error": "In our tests on 74 crystals, 83 quadrupole couplings of various elements lay typically 10% from the measured ones, and within 25% four times in five, though small ones can be far off."}, "notes": ["The gradients are for atoms at rest. Vzz is the tensor's principal value of largest size. A coupling is the size of eQVzz/h, for the isotope's tabulated quadrupole moment Q (Stone, IAEA, INDC(NDS)-0833, 2021, and for Bi arXiv:2503.19488). A site's number counts its element's sites in the structure's order. The gradients are calculated with harder PAW data than usual, which can change the gradients at elements other than Bi by about a tenth.", "Spin–orbit coupling is left out, which can move the gradients at and beside Bi. In our tests it moved some heavy elements' by next to nothing, and Bi's in Bi₂Se₃ by over half."], "caution": "Some of these results are doubtful; see the notes after them.", "values": {"sites": {"Sr": {"Vzz_1e21_V_per_m2": -2.49, "asymmetry": 0.0, "isotope": "87Sr", "quadrupole_coupling_size_MHz": 18.4, "highest_NQR_line_MHz": 3.07}, "Pd1": {"Vzz_1e21_V_per_m2": 3.25, "asymmetry": 0.68, "isotope": "105Pd", "quadrupole_coupling_size_MHz": 51.8, "highest_NQR_line_MHz": 14.4}, "Pd2": {"Vzz_1e21_V_per_m2": -1.8, "asymmetry": 0.08, "isotope": "105Pd", "quadrupole_coupling_size_MHz": 28.7, "highest_NQR_line_MHz": 8.6}, "Bi1": {"Vzz_1e21_V_per_m2": -14.6, "asymmetry": 0.0, "Vzz_axis": "along c", "isotope": "209Bi", "quadrupole_coupling_size_MHz": 149, "highest_NQR_line_MHz": 24.8}, "Bi2": {"Vzz_1e21_V_per_m2": 13.1, "asymmetry": 0.18, "Vzz_axis": "at right angles to c", "isotope": "209Bi", "quadrupole_coupling_size_MHz": 134, "highest_NQR_line_MHz": 22.2}}}, "structure": {"cell": {"a": 7.89, "c": 4.426}, "sites": [["Sr", "1a", 0, 0, 0], ["Pd", "3j", 0.5421, 0.4579, 0], ["Pd", "3k", 0.2067, 0.7933, 0.5], ["Bi", "1c", "1/3", "2/3", 0], ["Bi", "3k", 0.8109, 0.1891, 0.5]], "relaxed_in": "r²SCAN", "starting_structure": "a guess, made by putting other elements into a known structure and scaling its cell"}, "ground_state": {"method": "r²SCAN", "program": "our DFT code", "energy_above_hull_meV_per_atom": 74, "magnetic_order": "none"}, "notes_on_the_results": {"notes": ["At Bi2, a coarser mesh of k-points changes the gradient by 13%.", "By Löwdin's projections, Bi1's p orbital along the axis of Vzz holds 1.15 electrons, and the two across it 1.09 each on average; Bi2's p orbital along the axis of Vzz holds 1.06 electrons, and the two across it 1.13 each on average. These counts move charge from anions to cations, so they compare only between sites with like neighbours, and to about 0.03 electron. In our tests an imbalance of under 0.2 electron followed the gradient poorly.", "The gradient at Pd1 and Pd2 is what is left of large parts that cancel. In our repeats of gradients over 0.3 × 10²¹ V/m² that passed our other checks, our DFT code's and VASP's sizes differed by over a quarter at 3 of 36 sites of Pd and 12 of 55 of Pt.", "At Sr, Pd1 and Pd2, a coarser mesh of k-points may change the gradient by up to a quarter, or by 0.04 × 10²¹ V/m² where it is small."]}, "run_times": {"this_property": ["Our DFT code, r²SCAN single point with electric field gradients (11 atoms, 960 k-points, 800 eV cutoff): 41 s on 16 vCPUs (AMD EPYC).", "Our DFT code, r²SCAN single point with electric field gradients (11 atoms, 539 k-points, 800 eV cutoff): 1.8 min on 4 vCPUs (AMD EPYC).", "Our DFT code, r²SCAN single point (11 atoms, 539 k-points): 49 s on 4 vCPUs (AMD EPYC).", "Together these used 21 vCPU-minutes."]}}